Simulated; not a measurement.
{"formula": "Gd4Te3Se4", "space_group": "C2/m", "property": "effective masses", "method": {"name": "r²SCAN+rVV10 without spin–orbit coupling or phonons, as the bare bands' conductivity masses, averaged over each edge's carriers at 300 K", "program": "The DFT code and BoltzTraP2 26.3.1", "known_error": "We have no test on magnets, whose masses depend strongly on the functional."}, "notes": ["A carrier's mass is the harmonic mean over directions.", "The distance to the next band is the least at one k-point, among the states within 0.1 eV of the edge.", "Spin–orbit coupling on its heavy atoms can change the masses markedly.", "The moments are held in their order, which a real crystal may have lost at 300 K. Another order, even of nearly the same energy, can halve or double a heavy mass.", "Coordinates of k are in the reciprocal axes of the conventional cell.", "The remaining notes are on the crystal's structure and ground state.", "The gap in r²SCAN+rVV10 is typically 20 to 30% too narrow, by our tests.", "r²SCAN+rVV10 can choose the wrong magnetic order, or give one to a crystal that really has none."], "structure": {"cell": {"a": 7.038, "b": 14.023, "c": 7.018, "beta": 105.41}, "sites": [["Gd", "8j", 0.2407, 0.3426, 0.7443], ["Te", "2a", 0, 0, 0], ["Te", "4i", 0.3769, 0, 0.6249], ["Se", "4g", 0, 0.2897, 0], ["Se", "4h", 0, 0.2046, 0.5]], "relaxed_in": "r²SCAN+rVV10", "starting_structure": "a calculated one, made by putting other elements into a structure from the Materials Project or the Crystallography Open Database and relaxing it with the learned potential PET-OMat"}, "values": {"electron_mass_mₑ": 0.78, "electron_masses_by_direction_mₑ": {"along [10−1]": 0.36, "along [101]": 1.6, "along b": 2.3}, "electron_density_of_states_mass_mₑ": 1.9, "effective_density_of_conduction_states_at_300_K_per_cm3": 6.6e+19, "conduction_bottom_at": "near k = (0.25, 1, −0.25)", "distance_to_the_next_conduction_band_of_its_spin_eV": 0.25, "hole_mass_mₑ": 0.84, "hole_masses_by_direction_mₑ": {"along b": 0.55, "at 10° from [101]": 0.95, "at 11° from [10−1]": 1.4}, "hole_density_of_states_mass_mₑ": 1.6, "effective_density_of_valence_states_at_300_K_per_cm3": 5.2e+19, "valence_top_at": "near k = (0.38, 0, −0.41)", "distance_to_the_next_valence_band_of_its_spin_eV": 0.03}, "ground_state": {"method": "r²SCAN+rVV10", "program": "dft", "energy_above_hull_meV_per_atom": 19, "magnetic_order": "antiferromagnetic"}, "run_times": {"this_property": ["r²SCAN+rVV10 single point with band energies, 7 runs (11 atoms, 135 k-points, spin-polarised): from 41 s (bands at 2 k-points) to 3.3 min (bands at 269 k-points) on 16 vCPUs, summing to 12 min.", "BoltzTraP2, band interpolation and Boltzmann transport (11 atoms, 14 bands, 651 irreducible k-points): 49 s on 4 vCPUs (AMD EPYC).", "Together these used 3.2 vCPU-hours."]}}